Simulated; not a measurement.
{"fragment": "HCN", "formula": "CHN", "face": "ScSi(010)", "about": "Part of a network of reactions for the thermal atomic layer deposition of ScSi on itself. The slab was cut from the crystal at rev-vdW-DF2's lattice (a = 3.975, b = 9.870, c = 3.658 Å), and is 7.6 Å thick, with its lowest 50% of atoms held and Sc and Si outermost. In rev-vdW-DF2 it had the lowest surface energy of 26 endings of 9 low-index faces that aren't polar, each in its smallest cell, at chemical potentials midway between those of the film's equilibria with its two neighbouring solids. In rev-vdW-DF2's tests of this slab with Cl, CO and an adatom, a finer k-mesh than the energies' moved an energy of adsorption by up to 0.01 eV (0.6%), a wider cell (where the site was the same) by 0.007 eV (0.3%), and more held layers by 0.02 eV (1.1%), where the percentages are of those energies' mean size. Its low work function can bring the program's warning of density in the vacuum, but 7.5 Å more vacuum moved the energies of HN(CH₃)₂, CH₃ and Br by at most 0.001 eV (0.1% of their binding).", "method": "Plane-wave PAW DFT. rev-vdW-DF2 made the structures and vibrations, from starts that learned potentials proposed, and r²SCAN+rVV10, optB88-vdW and RPBE are single points on those structures. optB88-vdW is close kin to rev-vdW-DF2, so their agreement shows little, and RPBE has no dispersion, so it binds large fragments too weakly. A star marks what is adsorbed. Each fragment is alone in its cell on a clean face, where a film that grows is crowded and rough. Energies are electronic, with no zero-point energy unless they say so. The slab is Sc32Si32, with its lowest 32 atoms held, in a cell of 1.16 nm² by 25 Å, with a dipole correction. Its k-mesh is 2×2 shifted for structures and 3×3 for energies, which are extrapolated from a Gaussian smearing of 0.2 eV. Each energy had a search for lower electronic states. rev-vdW-DF2's also tested for a magnet, and the other methods have spin only where it found one. Free molecules and solids were relaxed in rev-vdW-DF2 too, in cells and meshes of their own, and each method has one cutoff for them and the slab. Atoms count as bonded within 1.22 times the sum of their covalent radii plus 0.1 Å, and hollows of different stacking aren't told apart. Wavenumbers are with the slab held still, so by the reduced mass the stretch of a bond to one of its atoms is too low, by up to about half where that atom is much the lighter.", "search": "The learned potential PET-MAD relaxed 40 starts, which were made by docking it at random sites. It then tried 16 changes to the lowest. Another learned potential relaxed 96 more starts. DFT relaxed 5 of the proposed structures.", "known_errors": ["Against 9 binding energies of H, O and small molecules on Ru, Rh and Ir, derived from measurements, the mean absolute error was 0.33 eV (29% of the mean size) in rev-vdW-DF2, 0.49 (43%) in r²SCAN+rVV10, 0.33 (29%) in optB88-vdW and 0.29 (25%) in RPBE. In rev-vdW-DF2, all of them were too strong. RPBE's error is mostly that of NH₃ and two alkanes, which it binds too weakly or not at all. In rev-vdW-DF2, 7 differences between them of over 0.2 eV (0.61 on average) were 25% off, and 100% had the right sign. So rev-vdW-DF2 missed our pass mark (0.2 eV and 25%, with differences under 50% off and 85% right in sign). Trends between faces are barely tested. No measured case had a halogen, a precursor or a large ligand, or was on Mo or a compound.", "A random 75 early fragments were searched again, about three times as hard and from another seed. In rev-vdW-DF2 that found a state over 0.1 eV lower (3% of a mean formation energy) in 6 of them, by at most 0.8 eV. The larger ones among them had had about 50 to 65 starts on PET-MAD, where later ones have 112."], "adsorption_energy_eV": {"reaction": "HCN(g) → HCN*", "rev-vdW-DF2": -1.78, "r²SCAN+rVV10": -1.89, "optB88-vdW": -1.86, "RPBE": -1.28, "range": "0.61 eV, 36% of their mean size (0.11 eV without RPBE)", "signs": "agree"}, "formation_energy_eV": {"reaction": "CH4(g) + NH3(g) → HCN* + 3 H2(g)", "rev-vdW-DF2": 1.43, "r²SCAN+rVV10": 1.7, "optB88-vdW": 1.23, "RPBE": 1.92, "range": "0.69 eV, 44% of their mean size (0.47 eV without RPBE)", "signs": "agree"}, "desorption": {"about": "Whole, by detailed balance with an ideal gas, assuming that every collision sticks with no barrier, on 15 sites a nm². It may react sooner. The adsorbate's atoms vibrate harmonically on a rigid slab, with imaginary modes and those under 50 cm⁻¹ raised to that, which understates the entropy of what is loosely bound.", "°C": [200, 300, 400], "rev-vdW-DF2_zero_point_change_on_adsorbing_eV": 0.04, "free_energy_of_adsorption_at_10_Pa_eV": {"rev-vdW-DF2": [-0.6, -0.35, -0.11], "r²SCAN+rVV10": [-0.7, -0.46, -0.22], "optB88-vdW": [-0.68, -0.43, -0.19], "RPBE": [-0.1, 0.15, 0.39]}, "log10_rate_constant_per_s": {"rev-vdW-DF2": [-2.2, 1.1, 3.3], "r²SCAN+rVV10": [-3.3, 0.1, 2.5], "optB88-vdW": [-3.0, 0.3, 2.7], "RPBE": [3.1, 5.4, 7.0], "range": [6.4, 5.3, 4.5], "range_without_RPBE": [1.1, 1.0, 0.8]}}, "in_rev-vdW-DF2": {"bonded": "C to 1 Sc; N to 2 Sc", "bonds_to_the_slab_Å": {"C1–Sc(s)": [2.22], "N3–Sc(s)": [2.1, 2.27]}, "own_bonds_Å": {"C1–H2": 1.11, "C1–N3": 1.26}, "bader_charge_e": -1.09, "bader_charges_e": {"C1": 0.31, "H2": 0.02, "N3": -1.43}, "work_function_eV": {"clean": 2.93, "with_it": 3.34}, "d_band_centre_of_the_bonded_atoms_when_clean_eV": 1.38, "largest_move_of_a_slab_atom_Å": 0.4, "wavenumbers_cm-1": "105 236 252 348 463 675 1063 1567 2844", "poses_and_their_eV_above_it_on_the_structures_mesh": [["C to 1 Sc; N to 2 Sc", 0.0], ["C to 2 Sc and 1 Si; N to 2 Sc", 0.14], ["C to 1 Sc; N to 2 Sc", 0.17], ["C to 2 Sc and 1 Si; N to 2 Sc and 1 Si", 0.26], ["C to 2 Sc; N to 2 Sc and 1 Si", 0.29]], "structure_Å": "C1 0.00 0.00 2.43; H2 0.00 -0.01 3.53; N3 0.73 0.79 1.77; Sc(s) -0.46 -0.50 0.32; Sc(s) 1.70 1.85 0.23"}, "run_times": ["a search for a fragment's poses with the learned potential PET-MAD (67 atoms): 166 s on 16 vCPUs (Intel Xeon).", "relaxations with a learned potential, and not DFT (67 atoms): 12 s on one shared H100.", "rev-vdW-DF2 relaxation of a slab, 6 runs (64 to 67 atoms): 58 to 230 s each on 16 vCPUs (AMD EPYC, Intel Xeon).", "rev-vdW-DF2 single point on a slab, with a search for lower electronic states, 3 runs (64 to 67 atoms): 26 to 242 s each on 16 vCPUs (AMD EPYC, Intel Xeon).", "r²SCAN+rVV10 single point on a slab, with a search for lower electronic states, 2 runs (64 to 67 atoms): 99 to 156 s each on 16 vCPUs (AMD EPYC, Intel Xeon).", "optB88-vdW single point on a slab, with a search for lower electronic states, 2 runs (64 to 67 atoms): 34 to 81 s each on 16 vCPUs (AMD EPYC, Intel Xeon).", "RPBE single point on a slab, with a search for lower electronic states, 2 runs (64 to 67 atoms): 40 to 48 s each on 16 vCPUs (AMD EPYC, Intel Xeon).", "rev-vdW-DF2 force constants of an adsorbate by finite differences in the DFT code (67 atoms): 211 s on 16 vCPUs (AMD EPYC)."]}